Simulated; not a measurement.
{"formula": "Zn3P2S8", "space_group": "P-3m1", "property": "electric field gradients and quadrupole couplings", "method": {"name": "r²SCAN", "program": "dft", "known_error": "In our tests on 74 crystals, 83 quadrupole couplings of various elements lay typically 10% from the measured ones, and within 25% four times in five, though small ones can be far off."}, "notes": ["The gradients are for atoms at rest. Vzz is the tensor's principal value of largest size. A coupling is the size of eQVzz/h, for the isotope's tabulated quadrupole moment Q (Stone, IAEA, INDC(NDS)-0833, 2021). A site's number counts its element's sites in the structure's order.", "The remaining notes are on the crystal's structure and ground state.", "The gap in r²SCAN is typically 20 to 30% too narrow, by our tests."], "structure": {"cell": {"a": 7.564, "c": 5.698}, "sites": [["Zn", "3e", 0.5, 0, 0], ["P", "2d", "1/3", "2/3", 0.3819], ["S", "2d", "1/3", "2/3", 0.7404], ["S", "6i", 0.1874, 0.8126, 0.2479]], "relaxed_in": "r²SCAN", "starting_structure": "a calculated one from the Open Quantum Materials Database"}, "values": {"sites": {"Zn": {"Vzz_1e21_V_per_m2": 4.3, "asymmetry": 0.01, "Vzz_axis": "towards a neighbouring S", "isotope": "67Zn", "quadrupole_coupling_size_MHz": 12.7, "highest_NQR_line_MHz": 3.81}, "P": {"Vzz_1e21_V_per_m2": 0.0}, "S1": {"Vzz_1e21_V_per_m2": 18.6, "asymmetry": 0.0, "isotope": "33S", "quadrupole_coupling_size_MHz": 31.2, "highest_NQR_line_MHz": 15.6}, "S2": {"Vzz_1e21_V_per_m2": 17.5, "asymmetry": 0.14, "isotope": "33S", "quadrupole_coupling_size_MHz": 29.4, "highest_NQR_line_MHz": 14.8}}}, "ground_state": {"method": "r²SCAN", "program": "dft", "energy_above_hull_meV_per_atom": 83, "magnetic_order": "none"}, "notes_on_the_results": {"notes": ["Among the atoms of Zn, Vzz lies along 3 different directions.", "At P, Vzz is under 0.005 in size, and is counted as zero.", "The remaining notes are on the crystal's structure and ground state.", "The crystal lies 83 meV per atom above another structure of this formula, a measured one (COD 1531661) in space group P-4n2."]}, "run_times": {"this_property": ["r²SCAN single point with electric field gradients (13 atoms, 175 k-points): 17 s on 4 vCPUs (Intel Xeon)."]}}